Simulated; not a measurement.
{"formula": "Co8RhS8", "space_group": "Fm-3m", "property": "dilute substitutional solute", "of": {"solute": "Sn"}, "method": {"name": "r²SCAN supercell, relaxed in a fixed cell and corrected for its strain", "program": "dft", "known_error": "In pure non-magnetic metals, plain r²SCAN missed 22 measured heats of solution by 0.13 eV on average and up to 0.5, 32 changes of volume by 0.6 Å³ and up to 3.8, with transition metals' the worst, and 18 bindings with a vacancy by 0.07 eV and up to 0.2, and all three heats at saturation were 0.3 to 0.7 eV too high; no compound was checked; no magnet was checked in this functional."}, "notes": ["One atom of Sn took the place of one of S or Co or Rh in an antiferromagnetic supercell of 68 atoms that repeats every 9.8 Å, and the atoms were relaxed in the fixed cell. Each of five unlike sites was calculated.", "An element's sites are numbered in the order in which the structure lists them.", "The remaining notes are on the crystal's structure and ground state.", "r²SCAN puts the magnetic metals Cr, Fe and Co too low in energy beside many of their compounds, so this crystal's energy above the hull may be too high."], "caution": "Some of these results are doubtful; see the notes after them.", "values": {"heat_of_solution_from_its_element_eV": null, "heat_of_solution_at_saturation_eV": null, "change_of_volume_Å3_per_solute_atom": null}, "structure": {"cell": {"a": 9.83}, "sites": [["Co", "32f", 0.3739, 0.3739, 0.3739], ["Rh", "4a", 0, 0, 0], ["S", "8c", 0.25, 0.25, 0.25], ["S", "24e", 0.2438, 0, 0]], "relaxed_in": "r²SCAN", "starting_structure": "a calculated one from the Materials Project"}, "ground_state": {"method": "r²SCAN", "program": "dft", "energy_above_hull_meV_per_atom": 12, "magnetic_order": "antiferromagnetic", "kind_of_order_is_decided_in_this_method": false}, "notes_on_the_results": {"notes": ["With the Sn on S2, a check fails. It changes the moments of atoms over 5.3 Å away by up to 0.8 μB, so the supercell has left the crystal's magnetic state. With the Sn on S1, a check fails. It changes the moments of atoms over 5.4 Å away by up to 0.5 μB, so the supercell has left the crystal's magnetic state. So the numbers below are only as calculated, and none counts as a value.", "Its heat of solution on S2 is 1.56 eV, counted from grey Sn (space group Fd-3m). That is for the growth of the host that favours the solute most, with a chemical potential, counted from the element at 0 K, of −1.02 eV for S, in equilibrium with elemental Co and solid CoS from our own calculations. The heat would be 1.56 eV on S2, 1.99 eV on S1, 3.06 eV on Co and 3.20 eV on Rh, in the growth that favours each. At saturation the heat on S2 is 2.40 eV, with chemical potentials, counted from the elements at 0 K, of −0.84 eV for Sn and −1.02 eV for S, in equilibrium with elemental Co, solid CoS from our own calculations, solid Rh₁₇S₁₅ from the Materials Project and solid Rh₂Sn from the Materials Project. That heat depends on how stable solid CoS really is, for which only a predicted structure was used. The higher the heat at saturation, the less dissolves. r²SCAN puts grey tin about 0.1 eV too low beside the metal, which raises a heat that is counted from it.", "With the Sn on S2, relaxing moves the nearest atoms: 4 Co by 0.18 Å outwards; 1 Rh by 0.20 Å outwards. The Sn ends 0.14 Å off the site, and as nearest neighbours has 4 Co at 2.43 Å and 1 Rh at 2.46 Å. By the cell's stress and the host's bulk modulus, each atom of Sn would swell the crystal by 15.7 Å³, or 112% of a mean atom's volume. For the fixed cell's strain, 0.06 eV has been taken off its energy there. For a large misfit, larger cells changed the heats by up to 0.2 eV in our three tests, and may change them by more. The Sn has next to no moment.", "On Rh the Sn would change the volume by +26.6 Å³, and has 6 S at 2.54 Å.", "With the Sn on Co, a check fails. It changes the moments of atoms over 5.3 Å away by up to 0.4 μB, so the supercell has left the crystal's magnetic state. That bears only on a much dearer site's figure.", "No site between the atoms was calculated. Each cell was relaxed again after the Sn had been pushed 0.3 Å off its place, so that no symmetry could hold it. That relaxation gained 0.08 eV for the lone Sn on S2, but a later run or check failed there, so the results above leave that out. A lower form may still have been missed. Zero-point motion and the entropy of vibrations are left out.", "The remaining notes are on the crystal's structure and ground state.", "The magnetic order is undecided, since the lowest states are too close to rank with confidence. DFT often gives a metal weak moments that the real one lacks, so this one's may not be real."]}, "run_times": {"this_property": ["Choice of a supercell: 2 s on 16 vCPUs (AMD EPYC).", "r²SCAN single point, 10 runs (spin-polarised): from 25 s (17 atoms, 600 k-points) to 15 min (68 atoms, 150 k-points) on 16 vCPUs (AMD EPYC), summing to 58 min.", "r²SCAN relaxation in a fixed cell, 16 runs (68 atoms, 3×3×3 k-mesh, spin-polarised): from 74 s (4 steps) to 13 min (7 steps) on 16 vCPUs (AMD EPYC), summing to 72 min.", "Together these used 35 vCPU-hours.", "Its runs, timed or not, include those on the perfect crystal, but not any shared ones behind its elements' energies and its competing phases."]}}